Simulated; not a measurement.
{"formula": "KNaWCl6", "space_group": "P-31c", "property": "effective masses", "method": {"name": "r²SCAN+U+rVV10 without spin–orbit coupling or phonons, as the bare bands' conductivity masses, averaged over each edge's carriers at 300 K", "program": "The DFT code and BoltzTraP2 26.3.1"}, "notes": ["A carrier's mass is the harmonic mean over directions.", "The distance to the next band is the least at one k-point, among the states within 0.1 eV of the edge.", "A density-of-states mass is that of one band with both spins which would hold as many carriers.", "Spin–orbit coupling on its heavy atoms can change the masses markedly.", "The moments are held in their order, which a real crystal may have lost at 300 K. Another order, even of nearly the same energy, can halve or double a heavy mass.", "These masses can depend strongly on the U, and with the same U two codes differed by a quarter in one of our tests. Real carriers in such a crystal may hop as small polarons, which are left out.", "The remaining notes are on the crystal's structure and ground state.", "The magnetic orders were compared without spin–orbit coupling, which is strong on W, and can change which is lowest.", "r²SCAN+U+rVV10 can choose the wrong magnetic order, or give one to a crystal that really has none."], "caution": "Some of these results are doubtful; see the notes after them.", "structure": {"cell": {"a": 6.817, "c": 12.649}, "sites": [["K", "2b", 0, 0, 0], ["Na", "2c", "1/3", "2/3", 0.25], ["W", "2d", "2/3", "1/3", 0.25], ["Cl", "12i", 0.0407, 0.3858, 0.6398]], "relaxed_in": "r²SCAN+U+rVV10 (U = 3 eV on W)", "starting_structure": "a calculated one from the Alexandria database"}, "values": {"electron_mass_mₑ": 3.1, "electron_masses_by_direction_mₑ": {"in the ab plane": 3.1, "along c": 3.0}, "electron_density_of_states_mass_mₑ": 1.6, "effective_density_of_conduction_states_at_300_K_per_cm3": 5.3e+19, "conduction_bottom_at": "Γ", "distance_to_the_next_conduction_band_of_its_spin_eV": 0.0, "distance_to_the_conduction_bottom_of_the_other_spin_eV": 0.99, "hole_mass_mₑ": 4.3, "hole_masses_by_direction_mₑ": {"in the ab plane": 3.7, "along c": 6.5}, "hole_density_of_states_mass_mₑ": 4.2, "effective_density_of_valence_states_at_300_K_per_cm3": 2.1e+20, "valence_top_at": "M", "distance_to_the_next_valence_band_of_its_spin_eV": 0.0, "distance_to_the_valence_top_of_the_other_spin_eV": 1.23}, "ground_state": {"method": "r²SCAN+U+rVV10", "program": "dft", "energy_above_hull_meV_per_atom": 38, "magnetic_order": "ferromagnetic", "kind_of_order_is_decided_in_this_method": false}, "notes_on_the_results": {"notes": ["The remaining notes are on the crystal's structure and ground state.", "The magnetic order is undecided, since the lowest states are too close to rank with confidence.", "The gap depends on the order: in r²SCAN+U+rVV10 and on the same k-points, another state, with opposed spins and no net moment, has a gap that is 0.20 eV wider.", "The gap in r²SCAN+U+rVV10 may be too narrow, but a U on Mo or W can also open a gap in a crystal that is really a metal."], "on_the_method": {"known_error": "We have no test on magnets or on bands as narrow as its electrons' and holes', whose masses depend strongly on the functional and the U, and whose real carriers often hop as small polarons."}}, "run_times": {"this_property": ["r²SCAN+U+rVV10 single point with band energies, 5 runs (18 atoms, 108 k-points, spin-polarised): from 16 s (bands at 12 k-points) to 2.1 min (bands at 320 k-points) on 16 vCPUs (Intel Xeon), summing to 5.2 min.", "BoltzTraP2, band interpolation and Boltzmann transport (18 atoms, 6 bands, 111 irreducible k-points): 4 s on 4 vCPUs (Intel Xeon).", "Together these used 84 vCPU-minutes."]}}